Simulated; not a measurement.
{"formula": "Mg4Rh3Zn", "space_group": "I4/mmm", "property": "plasma frequency and Fermi velocity", "method": {"name": "r²SCAN", "program": "The DFT code and BoltzTraP2 26.3.1", "known_error": "In our tests on 28 metals, its plasma frequencies missed the measured ones by 13% in the median and were mostly too high, most of all in the magnets Fe and FeSn, at 1.7 and 2.6 times the measured."}, "notes": ["BoltzTraP2 interpolated the bands from 380 irreducible k-points. The sums over the Fermi surface are at 300 K, without spin–orbit coupling. The plasma frequency is Drude's, unscreened. All electrons are taken to have one mean free path λ, which isn't calculated. Correlations that make electrons heavier are left out."], "structure": {"cell": {"a": 4.441, "c": 12.255}, "sites": [["Mg", "8g", 0, 0.5, 0.1302], ["Rh", "2a", 0, 0, 0], ["Rh", "4e", 0, 0, 0.2523], ["Zn", "2b", 0, 0, 0.5]], "relaxed_in": "r²SCAN", "starting_structure": "a calculated one from the Alexandria database"}, "values": {"plasma_frequency_eV": 4.98, "rms_fermi_velocity_1e5_m_per_s": 7.34, "resistivity_times_mean_free_path_1e-16_ohm_m2": 15.3, "lowest_plasma_frequency_eV": 4.94, "highest_plasma_frequency_eV": 4.99, "resistivity_times_mean_free_path_along_best_axis_1e-16_ohm_m2": 14.5, "resistivity_times_mean_free_path_along_worst_axis_1e-16_ohm_m2": 17.1}, "ground_state": {"method": "r²SCAN", "program": "dft", "energy_above_hull_meV_per_atom": 15, "magnetic_order": "none"}, "notes_on_the_results": {"notes": ["The plasma frequency is 4.99 eV in the ab plane and 4.94 along c, with a root mean square of 4.98. On their own k-mesh, these sums have 0.27 states per eV and atom at the Fermi level.", "The resistivity times λ is 14.5 × 10⁻¹⁶ Ω m² in the ab plane and 17.1 along c, with a harmonic mean of 15.3."]}, "run_times": {"this_property": ["r²SCAN single point with band energies, 2 runs (8 atoms, 400 k-points): 16 s (bands at 87 k-points) and 21 s (bands at 161 k-points) on 4 vCPUs (AMD EPYC).", "r²SCAN single point with band energies, 3 runs (8 atoms, 400 k-points): from 9 s (bands at 320 k-points) to 14 s (bands at 380 k-points) on 16 vCPUs (AMD EPYC), summing to 34 s.", "BoltzTraP2, band interpolation and Boltzmann transport, 3 runs (8 atoms, 5 bands): from 12 s (161 irreducible k-points) to 13 s (380 irreducible k-points) on 4 vCPUs (AMD EPYC), summing to 38 s.", "Together these used 14 vCPU-minutes."]}}